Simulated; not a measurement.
{"material": "amorphous Hf₇₈Y₂₂ oxynitride with 33% N", "nominal_atomic_percent": {"Hf": 29.74, "N": 20.42, "O": 41.45, "Y": 8.39}, "how_its_cells_were_made": "The learned potential PET-MAD-S 1.6 cooled 6 melts of about 100 atoms (starting temperature 4500 K) at 99 to 300 K/ps, with its pressure corrected to DFT's, to 45% of their starting temperature, and then to 300 K in a few ps. VASP, in r²SCAN+rVV10 without spin, then relaxed each glass's atoms and volume at 0 K. Springs kept the hot anions from pairing. So fast a quench leaves more disorder than a real glass has, and the composition may really crystallise or unmix.", "cell": "Number 1 of 6. One cell's values scatter about the glass's.", "atoms_in_the_cell": {"Hf": 29, "N": 20, "O": 40, "Y": 8}, "structure": {"method": "A learned potential's quench, last relaxed in r²SCAN+rVV10 by our DFT code.", "cubic_cell_side_angstrom": 10.849, "positions_angstrom": {"Hf": [[8.72, 9.45, 10.53], [4.51, 3.55, 0.07], [10.68, 0.75, 5.17], [6.77, 7.66, 2.89], [8.65, 10.16, 2.61], [6.73, 10.67, 5.23], [1.33, 4.43, 0.27], [5.41, 1.99, 3.16], [9.69, 8.35, 5.21], [6.16, 6.69, 9.9], [3.55, 0.97, 8.99], [3.35, 1.62, 5.84], [9.69, 5.08, 6.18], [6.66, 10.18, 8.31], [8.56, 1.83, 7.5], [6.44, 7.11, 6.4], [3.57, 6.72, 1.8], [0.95, 9.08, 2.94], [1.79, 6.65, 5.15], [10.77, 10.53, 8.2], [2.81, 1.27, 1.36], [8.45, 2.56, 3.7], [1.54, 9.17, 10.65], [4.88, 5.12, 4.13], [7.23, 4.72, 1.9], [3.78, 9.94, 3.51], [3.79, 5.23, 7.87], [10.26, 2.04, 1.18], [7.35, 1.57, 0.23]], "N": [[7.25, 0.86, 3.09], [6.64, 1.0, 7.02], [9.16, 0.42, 0.71], [5.54, 5.82, 2.24], [2.76, 6.72, 6.91], [8.72, 3.18, 1.62], [10.24, 9.96, 3.95], [3.01, 5.78, 3.67], [3.55, 2.85, 7.51], [6.69, 3.66, 3.83], [10.56, 1.59, 7.17], [2.09, 10.76, 2.68], [7.76, 8.98, 4.25], [10.63, 8.92, 9.53], [6.05, 9.11, 6.56], [6.93, 10.62, 10.33], [8.16, 3.83, 7.1], [1.89, 7.91, 1.37], [4.81, 0.46, 4.66], [7.6, 8.74, 1.36]], "O": [[0.57, 5.05, 2.02], [2.43, 8.28, 9.19], [5.15, 4.85, 9.48], [1.44, 0.68, 9.08], [10.74, 9.78, 6.37], [10.81, 3.09, 10.24], [3.04, 10.64, 10.8], [10.56, 4.8, 7.97], [3.14, 0.06, 7.09], [8.65, 1.16, 5.36], [8.29, 6.25, 2.71], [10.3, 9.0, 1.44], [9.7, 3.96, 4.51], [0.03, 7.35, 3.86], [1.32, 2.65, 1.62], [2.45, 8.68, 4.47], [5.25, 5.18, 6.3], [4.65, 0.37, 1.97], [6.16, 3.04, 1.13], [4.36, 3.08, 4.74], [3.89, 2.83, 2.05], [10.81, 7.07, 6.43], [8.37, 6.72, 6.01], [2.15, 4.95, 9.07], [0.96, 4.84, 5.55], [7.36, 8.18, 9.2], [1.58, 1.86, 5.03], [4.79, 8.52, 2.53], [5.13, 1.81, 10.02], [4.73, 10.06, 8.98], [8.76, 10.64, 8.44], [8.18, 2.39, 9.5], [2.75, 2.59, 10.37], [4.78, 7.52, 0.11], [10.35, 1.71, 3.26], [5.2, 6.95, 8.1], [10.73, 5.83, 10.47], [7.6, 5.52, 10.79], [5.71, 6.95, 4.61], [3.19, 5.1, 0.68]], "Y": [[3.74, 8.75, 7.44], [10.16, 6.73, 1.6], [0.83, 6.78, 8.48], [9.08, 4.4, 9.56], [1.0, 3.71, 3.71], [6.06, 3.21, 6.46], [1.16, 2.96, 8.25], [5.2, 9.68, 0.43]]}}, "density": {"method": "The volume that VASP's r²SCAN+rVV10 gave after the learned potential's quench.", "known_error": "It was 4% from the measured density (root mean square) in 45 oxide glasses and dense films.", "g_per_cm3": 8.85}, "thermal_conductivity": {"method": "Calculated by the harmonic theory of Allen and Feldman, in r²SCAN+rVV10 without spin, by our plane-wave PAW DFT code. That relaxed the cell's atoms again at its volume, to 0.003 eV/Å, and found its force constants by perturbation theory, at 500 eV and Γ. They were interpolated to 4×4×4 wavevectors, with the long-ranged forces of the Born charges. A mode's diffusivity sums its couplings to the others by the heat flux, and we gave that sum's delta function a Gaussian's standard deviation of 1.1 meV, which is four spacings of the lower half of the modes. The modes have Bose–Einstein statistics, and the structure is frozen at every temperature. Anharmonicity, the long free paths of sound waves, any electrons' heat and a film's interfaces are left out.", "known_error": "It usually reads low, and it failed its check on films. For about 55 bulk oxide glasses at room temperature, it gave a median 0.8 of the measured value, and 0.65 to 1.1 for eight in ten. About a quarter of those were measured as diffusivities, which we multiplied by our own heat capacities. For 19 oxide and nitride films the median was 0.8 too, but that range was 0.5 to 1.6, and it predicted the changes between one laboratory's films no better than assuming none. In–Zn and In–Ga–Zn oxides read 0.45 to 0.75, and no oxide of Hf or Zr could be checked. Other temperatures are nearly unchecked, and the cold values can be much lower still, as Si₃N₄'s was at 100 K.", "cautions": ["Some of these results are doubtful; see the notes after them."], "at_300_k_w_per_m_k": 0.806, "along_x_y_and_z_at_300_k_w_per_m_k": [0.851, 0.794, 0.772], "by_temperature_w_per_m_k": {"100 K": 0.414, "150 K": 0.557, "200 K": 0.667, "250 K": 0.748, "300 K": 0.806, "400 K": 0.879, "500 K": 0.92, "600 K": 0.944}, "notes_on_the_results": {"cautions": ["In this cell, the Bragg reflections are near or over our limit for a glass, so there may be some crystalline order."]}}, "dielectric_response": {"method": "Perturbation theory in r²SCAN+rVV10 by our DFT code, on a shifted 2×2×2 mesh, with the ions' part from the harmonic modes at Γ. One soft mode can dominate that part in a cell.", "known_error": "These weren't themselves checked against measurements. In 356 oxide cells both constants were a median 2% above those of a method in VASP, whose static constant erred by about 25% against measured oxides. That one was 1.6 to 1.8 times too high for five of nine films with much La or Zr, and only 0.4 to 0.6 of the four highest measured constants, those of Nb₂O₅, SrTa₂O₆, LaLuO₃ and a bismuth borate.", "electronic_dielectric_constant": 5.32, "static_dielectric_constant": 25.6, "mean_born_charges_e": {"Hf": 4.74, "N": -3.24, "O": -2.61, "Y": 3.96}}, "notes_on_the_results": {"remarks": ["1 of the 6 melts showed Bragg peaks at first, and ended amorphous only when cooled again, faster."]}, "run_times": ["r²SCAN+rVV10 relaxation, perturbation theory with a field and Allen–Feldman sums in our DFT code (97 atoms): 952 s on 16 vCPUs (AMD EPYC)."]}